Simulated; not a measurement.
{"formula": "Cs2Ba2(CO3)3", "space_group": "I2_13", "property": "band gap", "method": {"name": "HSE06, without phonons or spin–orbit coupling, but for the values that name the coupling", "program": "dft"}, "values": {"band_gap_eV": 6.25, "gap_type": "indirect", "valence_top_at": "H", "conduction_bottom_at": "Γ", "least_direct_gap_eV": 6.29, "least_direct_gap_at": "Γ", "band_gap_with_spin_orbit_eV": 6.25}, "structure": {"cell": {"a": 10.364}, "sites": [["Cs", "8a", 0.0594, 0.0594, 0.0594], ["Ba", "8a", 0.2902, 0.2902, 0.2902], ["C", "12b", 0.4103, 0, 0.25], ["O", "12b", 0.2851, 0, 0.25], ["O", "24c", 0.0283, 0.1065, 0.7672]], "relaxed_in": "r²SCAN", "starting_structure": "a calculated one from the Materials Project"}, "ground_state": {"method": "r²SCAN", "program": "dft", "energy_above_hull_meV_per_atom": 0, "band_gap_eV": 5.15, "magnetic_order": "none"}, "notes_on_the_results": {"notes": ["Spin–orbit coupling doesn't change the gap in r²SCAN on this structure, and so is taken not to change HSE06's."], "on_the_method": {"known_error": "In our tests on 19 crystals other than halides to which it gave over 6 eV, HSE06 missed the measured gap, mostly an edge of absorption, by 0.65 eV on average, and was usually too narrow."}}, "run_times": {"this_property": ["HSE06 single point with band energies (32 atoms, 3×3×3 k-mesh, bands at 5 k-points): 88 s on 16 vCPUs (AMD EPYC).", "r²SCAN+SOC single point with band energies (32 atoms, 3×3×3 k-mesh, with a search for the band edges over many further k-points): 79 s on 16 vCPUs (AMD EPYC).", "Together these used 45 vCPU-minutes.", "Of these, the runs added for a study of the band edges with spin–orbit coupling (methods run: r²SCAN+SOC) used 21 vCPU-minutes.", "A calculation may also rest on runs that weren't added for it."]}}